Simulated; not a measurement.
{"formula": "Ag3IrI2Cl6", "space_group": "C2/m", "property": "plasma frequency and Fermi velocity", "method": {"name": "r²SCAN+rVV10", "program": "The DFT code and BoltzTraP2 26.3.1", "known_error": "In our tests on 28 metals, its plasma frequencies missed the measured ones by 13% in the median and were mostly too high, most of all in the magnets Fe and FeSn, at 1.7 and 2.6 times the measured."}, "notes": ["BoltzTraP2 interpolated the bands from 536 irreducible k-points. The sums over the Fermi surface are at 300 K, without spin–orbit coupling. The plasma frequency is Drude's, unscreened. All electrons are taken to have one mean free path λ, which isn't calculated. Correlations that make electrons heavier are left out."], "caution": "The crystal's structure or ground state is in some doubt; see the notes after the results.", "values": {"plasma_frequency_eV": 1.94, "rms_fermi_velocity_1e5_m_per_s": 2.21, "resistivity_times_mean_free_path_1e-16_ohm_m2": 32.0, "lowest_plasma_frequency_eV": 1.03, "highest_plasma_frequency_eV": 2.52, "resistivity_times_mean_free_path_along_best_axis_1e-16_ohm_m2": 21.4, "resistivity_times_mean_free_path_along_worst_axis_1e-16_ohm_m2": 98.2}, "structure": {"cell": {"a": 13.954, "b": 7.25, "c": 5.852, "beta": 90.26}, "sites": [["Ag", "2a", 0, 0, 0], ["Ag", "4f", 0.25, 0.25, 0.5], ["Ir", "2d", 0, 0.5, 0.5], ["I", "4i", 0.1859, 0, 0.1796], ["Cl", "4i", 0.3682, 0, 0.7382], ["Cl", "8j", 0.0751, 0.2713, 0.7179]], "relaxed_in": "r²SCAN+rVV10", "starting_structure": "a calculated one from the Alexandria database"}, "ground_state": {"method": "r²SCAN+rVV10", "program": "dft", "energy_above_hull_meV_per_atom": 30, "magnetic_order": "none"}, "notes_on_the_results": {"notes": ["The plasma frequency is 2.52 eV at 2° from the normal to the bc plane, 1.97 along b and 1.03 at 2° from c, with a root mean square of 1.94. On their own k-mesh, these sums have 0.73 states per eV and atom at the Fermi level.", "The resistivity times λ is 21.4 × 10⁻¹⁶ Ω m² at 2° from a, 27.0 along b and 98.2 at 2° from the normal to the ab plane, with a harmonic mean of 32.0.", "The remaining notes are on the crystal's structure and ground state.", "In our runs, under 1% of the halogen-rich crystals that began from a measured structure were metals without moments. So the real crystal may distort, split its valences or take moments, and have a gap, though HSE06 seldom opened one in such a metal's own structure."]}, "run_times": {"this_property": ["r²SCAN+rVV10 single point with band energies, 5 runs (12 atoms, 160 k-points): from 23 s (bands at 78 k-points) to 61 s (bands at 320 k-points) on 16 vCPUs (Intel Xeon), summing to 3.1 min.", "BoltzTraP2, band interpolation and Boltzmann transport, 3 runs (12 atoms, 4 bands): from 2 s (78 irreducible k-points) to 2 s (536 irreducible k-points) on 4 vCPUs (AMD EPYC), summing to 6 s.", "Together these used 49 vCPU-minutes."]}}